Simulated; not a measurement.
{"formula": "C12H12FeO6", "space_group": "P2_1/c", "property": "band gap and magnetic moments under pressure", "method": {"name": "r²SCAN+rVV10, from cells of slightly less and more volume with the shape and atoms relaxed, at 0 K", "program": "dft", "known_error": "In our tests of r²SCAN on nine mostly stiff crystals without moments, the gap's dE/d ln V was on average 1.0 eV from the measured one and its dE/dP 7 meV per GPa, though a soft crystal's error per GPa can be many times that, and those tests say nothing of a magnet's slopes."}, "notes": ["The remaining notes are on the crystal's structure and ground state.", "Without a U, the gap in r²SCAN+rVV10 of a compound with moments on an open d shell can be several times too narrow.", "r²SCAN+rVV10 can choose the wrong magnetic order, or give one to a crystal that really has none."], "caution": "Some of these results are doubtful; see the notes after them.", "structure": {"cell": {"a": 12.787, "b": 6.198, "c": 7.256, "beta": 93.32}, "sites": [["Fe", "2a", 0, 0, 0], ["H", "4e", 0.0823, 0.1008, 0.4106], ["H", "4e", 0.0796, 0.1199, 0.6266], ["H", "4e", 0.2437, 0.0778, 0.1126], ["H", "4e", 0.2969, 0.6059, 0.2083], ["H", "4e", 0.3659, 0.2133, 0.4662], ["H", "4e", 0.4594, 0.6501, 0.1454], ["C", "4e", 0.1466, 0.7506, 0.7533], ["C", "4e", 0.2532, 0.7448, 0.6932], ["C", "4e", 0.2946, 0.5626, 0.6258], ["C", "4e", 0.3989, 0.5356, 0.564], ["C", "4e", 0.4252, 0.1615, 0.9814], ["C", "4e", 0.4764, 0.6969, 0.5811], ["O", "4e", 0.0791, 0.2045, 0.5133], ["O", "4e", 0.0884, 0.5822, 0.7395], ["O", "4e", 0.1141, 0.5741, 0.3203]], "relaxed_in": "r²SCAN+rVV10", "starting_structure": "a measured one from the Crystallography Open Database"}, "values": {"gap_slope_with_pressure_meV_per_GPa": -13.2, "gap_slope_with_log_volume_eV": 0.25, "least_direct_gap_slope_with_log_volume_eV": 0.37, "log_moment_slope_with_log_volume": -0.07, "hydrostatic_bulk_modulus_GPa": 18.9}, "ground_state": {"method": "r²SCAN+rVV10", "program": "dft", "energy_above_hull_meV_per_atom": 169, "band_gap_eV": 0.23, "magnetic_order": "ferromagnetic", "kind_of_order_is_decided_in_this_method": false}, "notes_on_the_results": {"notes": ["With 1% less and more volume (steps of 0.01 in ln V), and the shape and atoms relaxed, in the same magnetic order, the pressure changes by +0.19 and −0.18 GPa, which is a bulk modulus of 18.9 GPa. Each 1% of volume changes a by 0.42%, b by 0.37% and c by 0.15%, and the angles too.", "The r²SCAN+rVV10 gap changes by −3 meV when squeezed and by +2 meV when stretched, so dE/d ln V is 0.25 eV and dE/dP is −13.2 meV per GPa.", "The least direct gap changes by −4 meV when squeezed and by +4 meV when stretched, so its dE/d ln V is 0.37 eV and its dE/dP is −19.6 meV per GPa.", "The integral of the spin density's size, which is 0.14 μB per atom, changes by +0.08% when squeezed and by −0.06% when stretched, so d ln m/d ln V is −0.07. The net moment doesn't change.", "A slope of under 1 eV in the volume is within the method's error, so even its sign is unsure.", "The remaining notes are on the crystal's structure and ground state.", "Its volume ends 7% smaller than in the measured structure from which it began.", "The magnetic order is undecided, since the lowest states are too close to rank with confidence.", "The gap depends on the order: in r²SCAN+rVV10 and on the same k-points, another state, with opposed spins and no net moment, has a gap that is 0.11 eV wider."]}, "run_times": {"this_property": ["r²SCAN+rVV10 relaxation in a fixed cell, 9 runs (62 atoms, 80 k-points, spin-polarised): from 76 s (3 steps) to 2.6 min (9 steps) on 16 vCPUs (AMD EPYC), summing to 18 min.", "r²SCAN+rVV10 single point with band energies, 3 runs (62 atoms, 80 k-points, bands at 95 k-points, spin-polarised): 77 to 98 s each on 16 vCPUs (AMD EPYC), summing to 4.4 min.", "Together these used 5.9 vCPU-hours."]}}